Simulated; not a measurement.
{"formula": "Ba8SrCa2", "space_group": "C2/m", "property": "relaxed structure and formation energy", "method": {"name": "r²SCAN", "program": "dft", "known_error": "On alloys and other crystals with few anions or none in our tests, it missed measured formation enthalpies by 0.05 eV per atom and volumes by 1.5% on average. Its competing phases and elements may have used any of our builds. Put on one zero, their energies agreed within 0.13 meV per atom in nine of ten, but about one magnetic run in fifty ended in another state."}, "notes": ["A learned potential took the relaxation's first steps, and DFT finished it. No distortion of lower symmetry was looked for, except any that an order of spins or orbitals brings, so the crystal may be unstable against one.", "The hull is built from a list of measured and predicted phases of these elements, in the same method. Most of those were relaxed by a learned potential and then loosely by DFT, which in a few left the potential's cell as it was.", "The states at the Fermi level are averaged over about 0.1 eV.", "A label such as Ba1 counts that element's sites, in the structure's order.", "The formation energy is relative to bcc Ba, fcc Sr (ferromagnetic in r²SCAN, unlike the real metal; the moments lower that metal by about 8 meV per Sr atom) and fcc Ca.", "Our list of phases has no other structure of this formula, so none was compared."], "caution": "Some of these results are doubtful; see the notes after them.", "structure": {"cell": {"a": 26.018, "b": 4.813, "c": 11.261, "beta": 105.02}, "sites": [["Ba", "4i", 0.1077, 0, 0.4675], ["Ba", "4i", 0.186, 0, 0.8797], ["Ba", "4i", 0.3613, 0, 0.8299], ["Ba", "4i", 0.4618, 0, 0.2826], ["Sr", "2a", 0, 0, 0], ["Ca", "4i", 0.2597, 0, 0.3735]], "relaxed_in": "r²SCAN", "before_relaxation": {"source": "a calculated one from the Alexandria database", "space_group": "C2/m", "cell": {"a": 24.728, "b": 4.868, "c": 10.989, "beta": 104.58}, "sites": [["Ba", "4i", 0.0987, 0, 0.4584], ["Ba", "4i", 0.1836, 0, 0.8914], ["Ba", "4i", 0.3594, 0, 0.8203], ["Ba", "4i", 0.4573, 0, 0.2768], ["Sr", "2a", 0, 0, 0], ["Ca", "4i", 0.2695, 0, 0.3763]]}}, "values": {"formation_energy_eV_per_atom": -0.011, "energy_above_hull_meV_per_atom": 4, "cohesive_energy_eV_per_atom": 2.03, "band_gap_eV": 0.0, "states_at_fermi_level_per_eV_per_atom": 0.69, "unenhanced_sommerfeld_coefficient_mJ_per_K2_per_mol_of_atoms": 1.64, "density_g_per_cm3": 3.09, "volume_Å3_per_atom": 61.91, "magnetic_order": "ferrimagnetic", "kind_of_order_is_decided_in_this_method": true, "net_moment_μB_per_formula_unit": 0.16, "dimensions_of_bonding": 3, "is_polar": false, "nearest_neighbours_Å": {"Ca–Ca": 3.86, "Ba–Ca": 4.15, "Ba–Sr": 4.31}, "neighbours": {"Ba1": "3 Ca (2 at 4.21 and 1 at 4.35 Å) and 9 Ba at 4.37 to 4.81 Å", "Ba2": "2 Ca at 4.24 Å and 10 Ba at 4.42 to 4.81 Å", "Ba3": "2 Ca at 4.15 Å, 2 Sr at 4.35 Å and 9 Ba at 4.37 to 5.09 Å", "Ba4": "2 Sr at 4.31 Å and 11 Ba at 4.43 to 5.09 Å", "Sr": "8 Ba (4 at 4.31 and 4 at 4.35 Å)", "Ca": "2 Ca at 3.86 Å and 7 Ba at 4.15 to 4.35 Å"}, "lowest_mixture_of_other_formulas": [{"formula": "Ba13Sr2", "space_group": "P-1", "share_of_atoms": 0.682, "formation_energy_eV_per_atom": -0.022, "structure_is_from": "Alexandria"}, {"formula": "Ca", "share_of_atoms": 0.182}, {"formula": "Ba", "share_of_atoms": 0.136}], "energy_above_that_mixture_meV_per_atom": 4}, "notes_on_the_results": {"notes": ["DFT often gives a metal weak moments that the real one lacks, so this one's may not be real."]}, "run_times": {"relaxation_and_ground_state": ["The learned potential PET-MAD, first guess at the structure, which DFT may not use (11 atoms): 9 s on 4 vCPUs (AMD EPYC).", "r²SCAN single point, 2 runs (11 atoms): 18 s (60 k-points, light settings) and 2.0 min (15 k-points, spin-polarised) on 4 vCPUs (AMD EPYC).", "r²SCAN single point, 12 runs (spin-polarised, light settings): from 16 s to 2.0 min (both of those: 11 atoms, 60 k-points) on 16 vCPUs (AMD EPYC), summing to 10 min.", "r²SCAN relaxation, 6 runs (11 atoms): from 15 s (150 k-points, 2 steps) to 2.2 min (64 k-points, spin-polarised, 6 steps) on 16 vCPUs (AMD EPYC), summing to 7.5 min.", "r²SCAN single point with band energies (11 atoms, 150 k-points, bands at 130 k-points, spin-polarised): 1.9 min on 16 vCPUs (AMD EPYC).", "Together these used 5.4 vCPU-hours."]}}